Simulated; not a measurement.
{"material": "amorphous SiO₂/largely crystalline HfO₂ with an oxide layer of 75% Gd and 25% Th", "family": "dipole layers between amorphous silica and largely crystalline hafnia", "design": {"dopant": "Gd", "codopant": "Th", "share": 25}, "added_cations_1e14_per_cm2": {"Gd": 5.44, "Th": 1.81}, "method": "Learned potentials made this structure. NEP89 quenched the two films, and PET-MAD relaxed them, and then, with every mass set to 25 u, melted the middle of the stack at 5000 K, held it at 3200 K for 4.5 ps, cooled it to 1400 K in 9 ps and then to 100 K, and relaxed it. r²SCAN in VASP at 420 eV (PAW, Γ point, dipole correction) then relaxed it for up to 12 steps, towards 0.12 eV/Å. Atoms tagged 0 stayed where the potentials put them, and those tagged 2 moved as one body. A threshold shift is the vacuum step of a blank, which is the same stack with a layer of HfO₂, less this stack's. The learned potential is poor for open 4f shells, so it melted Y in place of Gd, and only the DFT relaxation tells the two apart. There Gd is trivalent, with its 4f electrons held in the core, so their levels are left out of the gap. Our DFT code has no PAW file of Eu, Gd or Yb with 4f in the core, so VASP calculated these cells. The undoped ones are our DFT code's.", "check_against_measurements": "This method missed its check: for six elements, differences between mean shifts were 0.32 V off, where 0.25 was allowed and predicting no change gives 0.44. That supports a large change's direction, and not its size. The other quantities are unchecked. Measured with Gd alone, in other stacks: about −0.35 V from a cap of unknown dose, though +0.11 V without the gate's silicon overlayer (Caraveo-Frescas et al., Applied Physics Letters, 2012). No measured shift was compared for Th.", "limits": "There is no silicon channel, gate metal or fixed charge, and the layer was put at the interface by hand. The potentials have no explicit long-range electrostatics. PET-MAD's energies favour large dipoles more than r²SCAN's do, so it probably exaggerates differences between layers. The slab's free faces can set its gap. The melt's height is fixed by an assumed volume for each oxide, which the added thickness mostly repeats.", "note": "This is one small glass. Its step scatters from glass to glass by 0.6 to 1.2 V, depending on the layer, so only the mean of many is a prediction. A state's shares are of its weight inside VASP's PAW spheres, and another division would give other shares.", "zero_of_the_shifts": "The blank only adds HfO₂ to HfO₂, which should shift nothing, yet its vacuum step lies 0.26 ± 0.05 V from that of the stack with no layer, for an unknown cause. So the zero of these shifts is unsure by about that much, and those from the blank were mostly more negative than the measured ones.", "threshold_shift_of_all_cells_V": {"mean": -0.355, "standard_error": 0.073, "cells": 128, "mean_from_the_stack_with_no_layer": -0.09}, "r2SCAN": {"vacuum_step_hafnia_less_silica_eV": -1.767, "slab_gap_eV": 4.097, "highest_filled_state_shares": {"O": 0.92, "Si": 0.0, "Hf": 0.02, "Gd": 0.05, "Th": 0.01}, "lowest_empty_state_shares": {"O": 0.13, "Si": 0.0, "Hf": 0.87, "Gd": 0.0, "Th": 0.0}, "threshold_shift_V": 0.123, "largest_force_left_eV_per_angstrom": 0.234, "dopants": {"Gd": {"effective_coordination_number": 5.69, "oxygen_bond_angstrom": 2.321, "share_of_its_oxygens_on_Si": 0.42, "share_of_its_oxygens_on_Hf": 0.54}, "Th": {"effective_coordination_number": 6.14, "oxygen_bond_angstrom": 2.373, "share_of_its_oxygens_on_Si": 0.38, "share_of_its_oxygens_on_Hf": 0.46}}, "Si_O_Si_bridges": 42, "oxygens_on_one_Si": 12, "O_O_bonds": 0}, "structure_from_the_learned_potentials": {"cell_angstrom": [10.5, 10.5, 29.0], "elements": "O Si Si O O Si Si O O Si O O Si O O O O O Si O O O O O O O O O Si O O Si O O O Si Si O O O Si O O O Si O O Si O O Si Si Si O Si O O O O Si O O Si Si Si O Si Si O O O O O O Hf O Hf Hf O O O O Hf Hf O Hf O O O O O O Hf Hf O O Hf Hf O O Hf O O Hf Hf O O O O Hf Hf O O Hf O O Hf O O O O O Hf O O Hf O Hf O Hf O O O O Hf O O O Hf O O O O Hf Gd Th O O Gd O Gd O O O O Gd Gd O O O O O O Gd Th", "tags": "011101000001011010001111010101010000000011110111101000111001010111011001112211222121221112221211221122122221111211211122121212111222221211221121111111111111111111111", "positions_angstrom": [[0.079, 10.281, 7.554], [6.611, 3.172, 13.206], [7.067, 5.389, 11.008], [0.791, 3.511, 9.695], [1.404, 2.57, 7.35], [7.22, 3.27, 9.026], [5.028, 10.358, 6.918], [2.867, 2.865, 5.24], [10.083, 4.404, 7.574], [9.795, 4.608, 5.962], [2.537, 8.238, 8.322], [8.702, 2.997, 9.747], [1.362, 2.436, 5.729], [8.875, 8.888, 11.83], [4.848, 0.246, 10.894], [9.0, 10.304, 5.395], [8.454, 5.957, 11.546], [5.268, 10.115, 8.497], [1.043, 3.939, 8.15], [8.203, 4.44, 5.611], [8.61, 9.329, 9.283], [5.847, 6.45, 11.158], [0.223, 2.374, 11.81], [0.59, 8.803, 10.162], [4.459, 1.349, 6.615], [0.614, 10.065, 12.582], [0.972, 0.906, 5.338], [4.111, 8.219, 10.223], [0.024, 10.211, 5.916], [2.298, 3.651, 12.624], [4.045, 9.175, 6.385], [6.068, 1.298, 11.086], [6.815, 3.069, 7.394], [0.403, 8.743, 5.395], [2.076, 5.134, 7.755], [9.358, 0.05, 8.606], [3.682, 5.298, 7.977], [0.218, 3.483, 5.202], [10.279, 6.094, 5.512], [7.656, 1.917, 5.275], [4.326, 6.69, 10.739], [3.032, 8.708, 14.107], [6.57, 4.233, 12.026], [2.696, 1.216, 13.406], [0.621, 7.326, 6.135], [3.936, 5.574, 9.591], [5.666, 3.554, 14.456], [5.114, 9.442, 9.97], [6.496, 8.78, 10.49], [2.228, 7.192, 5.925], [0.062, 8.853, 11.721], [4.264, 2.882, 6.086], [7.805, 0.562, 6.14], [8.265, 0.832, 7.685], [10.154, 2.439, 10.279], [6.15, 2.339, 9.844], [6.984, 4.818, 9.464], [6.435, 10.212, 6.136], [4.238, 3.925, 7.343], [3.329, 7.13, 13.79], [4.31, 6.599, 7.224], [1.289, 6.394, 10.008], [3.308, 7.849, 6.934], [1.516, 2.291, 12.936], [1.142, 7.694, 9.063], [10.117, 0.933, 9.729], [7.058, 3.302, 5.823], [7.891, 9.507, 10.722], [3.428, 6.643, 12.135], [5.545, 3.432, 5.206], [0.199, 7.421, 7.72], [5.816, 1.877, 12.578], [9.526, 7.206, 20.243], [4.572, 5.546, 18.069], [4.16, 3.726, 22.272], [0.278, 3.728, 23.747], [5.67, 8.904, 19.65], [3.054, 7.035, 18.466], [5.575, 5.481, 21.79], [3.045, 5.476, 21.984], [2.72, 0.224, 23.795], [6.841, 7.322, 19.417], [6.823, 1.975, 23.373], [0.271, 5.708, 19.649], [8.297, 5.476, 21.985], [6.824, 8.974, 23.373], [9.644, 5.793, 18.011], [4.302, 0.263, 20.151], [9.153, 8.892, 17.944], [7.969, 7.224, 23.797], [5.528, 3.729, 23.745], [5.572, 1.978, 21.787], [3.394, 3.696, 18.228], [1.574, 8.973, 23.374], [10.191, 5.095, 13.882], [1.298, 10.371, 19.02], [1.574, 5.474, 23.375], [4.161, 7.226, 22.274], [2.952, 0.233, 16.32], [9.964, 3.769, 19.907], [1.574, 1.975, 23.373], [0.278, 0.228, 23.746], [7.403, 6.268, 15.285], [9.411, 3.726, 22.273], [9.41, 7.227, 22.273], [0.278, 7.23, 23.749], [0.323, 1.979, 21.789], [5.692, 0.323, 15.649], [9.57, 0.192, 20.247], [8.202, 7.124, 17.005], [6.002, 5.483, 19.53], [3.046, 8.975, 21.985], [1.977, 5.162, 18.59], [8.642, 3.783, 17.94], [7.97, 0.224, 23.795], [9.401, 0.578, 15.521], [9.361, 2.566, 15.097], [4.474, 3.735, 20.063], [2.719, 7.222, 23.797], [3.046, 1.977, 21.984], [6.699, 8.533, 16.826], [8.296, 8.976, 21.985], [3.113, 0.404, 18.347], [2.72, 3.725, 23.798], [1.377, 7.53, 19.409], [9.41, 0.226, 22.272], [7.039, 3.542, 19.488], [5.801, 1.943, 19.725], [9.328, 1.823, 18.258], [4.159, 0.226, 22.272], [5.528, 0.23, 23.746], [0.325, 5.48, 21.79], [8.296, 1.977, 21.983], [5.527, 7.229, 23.748], [10.344, 8.955, 19.531], [0.324, 8.979, 21.789], [8.11, 2.844, 13.622], [4.149, 8.982, 18.207], [6.825, 5.474, 23.374], [5.575, 8.979, 21.79], [4.39, 7.206, 20.15], [7.13, 5.328, 17.703], [7.97, 3.724, 23.797], [0.226, 1.749, 19.593], [0.742, 5.791, 15.831], [1.08, 5.409, 12.038], [4.688, 6.873, 14.663], [6.711, 0.179, 19.154], [4.255, 1.858, 15.007], [7.722, 2.658, 16.509], [5.567, 5.212, 15.868], [10.098, 3.864, 16.451], [4.596, 1.915, 18.119], [3.688, 3.662, 16.287], [9.738, 7.334, 15.654], [1.339, 10.287, 14.539], [8.799, 6.711, 13.629], [0.273, 7.475, 12.551], [2.037, 2.259, 18.726], [2.127, 6.116, 14.145], [7.521, 0.544, 11.097], [2.576, 7.303, 16.642], [0.67, 2.115, 14.321], [4.556, 8.919, 15.898], [7.742, 0.204, 16.946]]}, "structure_after_r2SCAN": {"cell_angstrom": [10.5, 10.5, 29.0], "elements": "O Si Si O O Si Si O O Si O O Si O O O O O Si O O O O O O O O O Si O O Si O O O Si Si O O O Si O O O Si O O Si O O Si Si Si O Si O O O O Si O O Si Si Si O Si Si O O O O O O Hf O Hf Hf O O O O Hf Hf O Hf O O O O O O Hf Hf O O Hf Hf O O Hf O O Hf Hf O O O O Hf Hf O O Hf O O Hf O O O O O Hf O O Hf O Hf O Hf O O O O Hf O O O Hf O O O O Hf Gd Th O O Gd O Gd O O O O Gd Gd O O O O O O Gd Th", "tags": "011101000001011010001111010101010000000011110111101000111001010111011001112211222121221112221211221122122221111211211122121212111222221211221121111111111111111111111", "positions_angstrom": [[0.079, 10.281, 7.554], [6.586, 3.132, 13.042], [7.025, 5.411, 10.899], [0.733, 3.509, 9.684], [1.404, 2.57, 7.35], [7.148, 3.274, 9.003], [5.028, 10.358, 6.918], [2.867, 2.865, 5.24], [10.083, 4.404, 7.574], [9.795, 4.608, 5.962], [2.537, 8.238, 8.322], [8.62, 3.009, 9.742], [1.362, 2.436, 5.729], [8.785, 8.846, 11.792], [4.758, 0.187, 10.86], [9.0, 10.304, 5.395], [8.442, 5.972, 11.362], [5.268, 10.115, 8.497], [1.043, 3.939, 8.15], [8.203, 4.44, 5.611], [8.586, 9.333, 9.265], [5.777, 6.421, 11.186], [0.121, 2.447, 11.794], [0.536, 8.799, 10.106], [4.459, 1.349, 6.615], [0.443, 10.134, 12.429], [0.972, 0.906, 5.338], [4.072, 8.169, 10.178], [0.024, 10.211, 5.916], [2.302, 3.668, 12.399], [4.045, 9.175, 6.385], [5.959, 1.264, 11.0], [6.815, 3.069, 7.394], [0.403, 8.743, 5.395], [2.076, 5.134, 7.755], [9.358, 0.05, 8.606], [3.682, 5.298, 7.977], [0.218, 3.483, 5.202], [10.279, 6.094, 5.512], [7.656, 1.917, 5.275], [4.261, 6.648, 10.713], [2.742, 8.702, 13.863], [6.605, 4.209, 11.888], [2.617, 1.16, 13.138], [0.621, 7.326, 6.135], [3.926, 5.523, 9.578], [5.675, 3.577, 14.289], [5.061, 9.394, 9.935], [6.445, 8.724, 10.444], [2.228, 7.192, 5.925], [-0.016, 8.846, 11.649], [4.264, 2.882, 6.086], [7.805, 0.562, 6.14], [8.265, 0.832, 7.685], [10.069, 2.459, 10.258], [6.07, 2.32, 9.781], [6.892, 4.836, 9.369], [6.435, 10.212, 6.136], [4.238, 3.925, 7.343], [3.063, 7.131, 13.597], [4.31, 6.599, 7.224], [1.245, 6.377, 9.961], [3.308, 7.849, 6.934], [1.528, 2.324, 12.78], [1.135, 7.692, 9.042], [10.085, 0.954, 9.726], [7.058, 3.302, 5.823], [7.816, 9.482, 10.676], [3.258, 6.607, 12.003], [5.545, 3.432, 5.206], [0.199, 7.421, 7.72], [5.667, 1.893, 12.466], [9.359, 7.234, 19.818], [4.342, 5.549, 17.699], [3.977, 3.735, 21.822], [0.095, 3.738, 23.296], [5.611, 8.849, 19.019], [2.868, 7.062, 18.117], [5.392, 5.49, 21.339], [2.863, 5.484, 21.534], [2.537, 0.233, 23.344], [6.749, 7.206, 19.112], [6.641, 1.984, 22.922], [0.078, 5.722, 19.25], [8.114, 5.485, 21.534], [6.642, 8.983, 22.922], [9.372, 5.806, 17.685], [4.097, 0.35, 19.718], [8.936, 8.954, 17.602], [7.786, 7.233, 23.346], [5.346, 3.738, 23.294], [5.39, 1.988, 21.337], [3.16, 3.722, 17.812], [1.392, 8.982, 22.924], [9.915, 5.012, 13.79], [1.08, 10.402, 18.563], [1.392, 5.484, 22.924], [3.978, 7.235, 21.823], [2.873, 0.265, 15.983], [9.766, 3.783, 19.522], [1.391, 1.984, 22.922], [0.096, 0.237, 23.295], [7.092, 6.67, 15.089], [9.229, 3.735, 21.822], [9.228, 7.236, 21.822], [0.095, 7.239, 23.298], [0.141, 1.988, 21.338], [5.664, 0.298, 15.312], [9.406, 0.193, 19.833], [7.965, 7.182, 16.848], [5.778, 5.455, 19.162], [2.864, 8.984, 21.534], [1.728, 5.197, 18.119], [8.432, 3.798, 17.612], [7.787, 0.233, 23.345], [9.42, 0.672, 15.25], [9.391, 2.668, 14.796], [4.24, 3.745, 19.648], [2.536, 7.231, 23.347], [2.863, 1.986, 21.533], [6.324, 8.615, 17.016], [8.113, 8.985, 21.534], [2.923, 0.447, 17.998], [2.538, 3.734, 23.348], [1.193, 7.524, 19.052], [9.227, 0.235, 21.821], [6.811, 3.543, 19.109], [5.565, 1.946, 19.298], [9.039, 1.826, 17.968], [3.977, 0.235, 21.821], [5.345, 0.239, 23.295], [0.143, 5.489, 21.34], [8.114, 1.986, 21.532], [5.345, 7.238, 23.298], [10.194, 8.979, 19.144], [0.142, 8.988, 21.338], [8.064, 2.66, 13.354], [3.859, 9.011, 17.879], [6.642, 5.484, 22.924], [5.392, 8.988, 21.339], [4.276, 7.209, 19.701], [6.915, 5.312, 17.326], [7.788, 3.734, 23.346], [0.027, 1.764, 19.185], [0.572, 5.797, 15.697], [0.876, 5.345, 11.921], [4.461, 6.944, 14.414], [6.529, 0.248, 18.754], [4.165, 1.878, 14.692], [7.655, 2.694, 16.116], [5.349, 5.293, 15.564], [10.028, 3.817, 16.322], [4.388, 1.966, 17.669], [3.472, 3.722, 15.897], [9.538, 7.36, 15.496], [1.13, 10.339, 14.42], [8.629, 6.82, 13.474], [0.21, 7.474, 12.479], [1.829, 2.281, 18.335], [1.926, 6.045, 13.961], [7.415, 0.51, 11.047], [2.35, 7.382, 16.327], [0.773, 2.253, 14.236], [4.373, 8.968, 15.595], [7.643, 0.323, 16.601]]}, "run_times": ["melt and quench of 2 cells with the learned potential PET-MAD, 64 runs (165 atoms): 2,091 to 6,829 s each on 4 vCPUs (AMD EPYC, Intel Xeon).", "r²SCAN relaxation in VASP, 128 runs (165 atoms): 1,042 to 4,880 s each on 16 vCPUs (AMD EPYC, Intel Xeon).", "HSE06 single point in VASP, 4 runs (165 atoms): 1,781 to 2,546 s each on 16 vCPUs (AMD EPYC)."]}